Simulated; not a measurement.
{"formula": "Cu11Ga", "space_group": "Cmmm", "property": "relaxed structure and formation energy", "method": {"name": "r²SCAN", "program": "dft", "known_error": "On alloys and other crystals with few anions or none in our tests, it missed measured formation enthalpies by 0.05 eV per atom and volumes by 1.5% on average. Its competing phases and elements may have used any of our builds. Put on one zero, their energies agreed within 0.13 meV per atom in nine of ten, but about one magnetic run in fifty ended in another state."}, "notes": ["A learned potential took the relaxation's first steps, and DFT finished it. No distortion of lower symmetry was looked for, except any that an order of spins or orbitals brings, so the crystal may be unstable against one.", "The hull is built from a list of measured and predicted phases of these elements, in the same method. Most of those were relaxed by a learned potential and then loosely by DFT, which in a few left the potential's cell as it was.", "In our tests the cohesive energies of 22 transition metals missed by 0.4 eV per atom on average, and a compound carries its elements' errors in proportion.", "The states at the Fermi level are averaged over about 0.1 eV.", "A label such as Cu1 counts that element's sites, in the structure's order.", "The formation energy is relative to fcc Cu and α-Ga.", "Our list of phases has no other structure of this formula, so none was compared."], "structure": {"cell": {"a": 3.615, "b": 10.785, "c": 7.19}, "sites": [["Cu", "2a", 0, 0, 0], ["Cu", "4i", 0, 0.3333, 0], ["Cu", "4j", 0, 0.3322, 0.5], ["Cu", "4l", 0, 0.5, 0.2459], ["Cu", "8n", 0, 0.1677, 0.2474], ["Ga", "2d", 0, 0, 0.5]], "relaxed_in": "r²SCAN", "before_relaxation": {"source": "a guess, made by putting other elements into another crystal's structure, and relaxing or resizing it with learned potentials", "space_group": "Cmmm", "cell": {"a": 3.602, "b": 10.853, "c": 7.191}, "sites": [["Cu", "2a", 0, 0, 0], ["Cu", "4i", 0, 0.3332, 0], ["Cu", "4j", 0, 0.3328, 0.5], ["Cu", "4l", 0, 0.5, 0.246], ["Cu", "8n", 0, 0.1674, 0.2478], ["Ga", "2d", 0, 0, 0.5]]}}, "values": {"formation_energy_eV_per_atom": -0.033, "energy_above_hull_meV_per_atom": 4, "cohesive_energy_eV_per_atom": 3.84, "band_gap_eV": 0.0, "states_at_fermi_level_per_eV_per_atom": 0.3, "unenhanced_sommerfeld_coefficient_mJ_per_K2_per_mol_of_atoms": 0.72, "density_g_per_cm3": 9.11, "volume_Å3_per_atom": 11.68, "magnetic_order": "none", "dimensions_of_bonding": 3, "is_polar": false, "nearest_neighbours_Å": {"Cu–Cu": 2.52, "Cu–Ga": 2.56}, "neighbours": {"Cu1": "12 Cu (4 at 2.53, 4 at 2.54 and 4 at 2.55 Å) [cuboctahedron]", "Cu2": "12 Cu (4 at 2.52, 4 at 2.54 and 4 at 2.55 Å) [cuboctahedron]", "Cu3": "10 Cu at 2.53 to 2.57 Å and 2 Ga at 2.56 Å [cuboctahedron]", "Cu4": "10 Cu at 2.52 to 2.57 Å and 2 Ga at 2.57 Å [cuboctahedron]", "Cu5": "11 Cu at 2.52 to 2.56 Å and 1 Ga at 2.56 Å [cuboctahedron]", "Ga": "12 Cu (8 at 2.56 and 4 at 2.57 Å) [cuboctahedron]"}, "shortest_distances_of_other_pairs_Å": {"Ga–Ga": 3.61}, "lowest_mixture_of_other_formulas": [{"formula": "Cu5Ga", "space_group": "P-62m", "share_of_atoms": 0.5, "formation_energy_eV_per_atom": -0.075, "structure_is_by_analogy": true}, {"formula": "Cu", "share_of_atoms": 0.5}], "energy_above_that_mixture_meV_per_atom": 4}, "notes_on_the_results": {"notes": ["The relaxed crystal is itself among the listed phases, one built by analogy with a form of Cu₆Zn₅Ga.", "No lower state came from starting with parallel spins."]}, "run_times": {"relaxation_and_ground_state": ["The learned potential PET-MAD, first guess at the structure, which DFT may not use (12 atoms): 11 s on 4 vCPUs (AMD EPYC).", "r²SCAN single point, 4 runs (12 atoms): from 14 s (240 k-points, light settings) to 24 s (240 k-points, spin-polarised, light settings) on 4 vCPUs (AMD EPYC), summing to 75 s.", "r²SCAN single point (12 atoms, 750 k-points): 15 s on 16 vCPUs (AMD EPYC).", "r²SCAN relaxation, 2 runs (12 atoms): 13 s (300 k-points, 6 steps) and 22 s (750 k-points, 5 steps) on 16 vCPUs (AMD EPYC).", "r²SCAN single point with band energies (12 atoms, 324 k-points, bands at 275 k-points): 16 s on 16 vCPUs (AMD EPYC).", "Together these used 23 vCPU-minutes."]}}